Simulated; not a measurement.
{"material": "amorphous B₀.₉P₀.₁O₁.₆ on Ge₇Sn", "family": "amorphous insulators on silicon, germanium and other cubic channels", "design": {"channel": "Ge7Sn", "host": "B", "guest": "P", "share": 0.1, "nitrogen": 0}, "what": "one cell of amorphous B₀.₉P₀.₁O₁.₆", "formula": "B45O80P5", "method": "Quenched from the melt with the learned potential PET-MAD, which also gave the vibrations, and relaxed with its cell in r²SCAN (our DFT code). The gap with vibrations is from one snapshot, so its difference from the gap at rest is noisy. A gap is at Γ. It passes over one filled level for every 20 anions, and up to as many empty ones that are spread over fewer than ten atoms. The optical permittivity is from r²SCAN in VASP.", "check_against_measurements": {"summary": "This method failed its check, against internal photoemission from one group on 12 channels and photoemission from seven groups on silicon. Between channels, a change in the insulator's conduction edge over the channel's valence edge was 0.68 eV off (root mean square), where 0.5 was allowed and predicting no change gives 0.70. A change of insulator was 0.69 eV off for electrons, against 0.64, and 0.87 for holes, against 0.92. Without silica, both were about twice as far off as predicting no change. Against internal photoemission, the conduction edges of insulators other than silica lay 0.5 eV too low on silicon, on average, and 0.5 eV too high on germanium. Barriers for holes were 0.7 eV too high on average, and Al₂O₃'s and HfO₂'s on silicon 0.9 to 2.3 eV too high. Nine of the alloy channels weren't compared, SiGe among them. The channel's gap, which the barrier for electrons subtracts, is unchecked, as are the density, the permittivity and the bonds.", "properties": {}}, "caveats": ["By our own rule, a cell is partly crystallised if its cations' strongest Bragg peak is over half a perfect crystal's. Glassy ones have 0.15 to 0.4 of it, and some lie between.", "The hybrid's gaps of these glasses can miss those of real films by about 2 eV either way. Silica's is 9.9 eV against a measured 8.9 (Afanas'ev and Stesmans, 2000)."], "quench_ps": 13.8, "partly_crystallised": false, "density_g_cm3": 1.495, "optical_permittivity_zz": 1.864, "gap_ev": {"r2scan": 6.196, "hse06": 7.14, "dielectric_dependent_pbe0": 10.686, "dielectric_dependent_pbe0_with_vibrations": 10.478}, "cations": {"B": {"anions_around": 3.067, "median_bond_angstrom": 1.369}, "P": {"anions_around": 4.0, "median_bond_angstrom": 1.551}}, "largest_force_left_ev_angstrom": 0.275, "structure_from_learned_potential": {"lattice_angstrom": [[12.731, 0.0, 0.0], [0.0, 12.731, 0.0], [0.0, 0.0, 12.731]], "sites_fractional": [["O", 0.672, 0.2423, 0.9542], ["O", 0.6308, 0.6149, 0.5644], ["O", 0.5752, 0.9697, 0.949], ["O", 0.5919, 0.647, 0.9684], ["B", 0.5276, 0.7095, 0.027], ["O", 0.2826, 0.0009, 0.4511], ["O", 0.4152, 0.3018, 0.6261], ["O", 0.67, 0.4263, 0.7236], ["O", 0.3954, 0.0207, 0.96], ["B", 0.5356, 0.6574, 0.5488], ["O", 0.005, 0.5455, 0.9598], ["P", 0.1598, 0.7675, 0.0653], ["P", 0.0927, 0.5149, 0.2346], ["B", 0.8618, 0.529, 0.4984], ["B", 0.6387, 0.6598, 0.8735], ["B", 0.6292, 0.3309, 0.5185], ["O", 0.9465, 0.3149, 0.8435], ["O", 0.069, 0.998, 0.0931], ["B", 0.6698, 0.5158, 0.5458], ["B", 0.8784, 0.681, 0.1485], ["O", 0.735, 0.9224, 0.8054], ["O", 0.9722, 0.8661, 0.7905], ["O", 0.6957, 0.4267, 0.9132], ["O", 0.4964, 0.9487, 0.541], ["B", 0.1849, 0.3379, 0.3175], ["B", 0.3659, 0.4016, 0.379], ["O", 0.2681, 0.897, 0.3054], ["O", 0.5959, 0.2667, 0.4371], ["O", 0.2733, 0.0138, 0.6327], ["O", 0.9115, 0.4119, 0.6859], ["O", 0.189, 0.5749, 0.2166], ["B", 0.2973, 0.0288, 0.9192], ["O", 0.5412, 0.8125, 0.047], ["O", 0.8344, 0.3443, 0.2376], ["P", 0.3723, 0.3934, 0.7014], ["B", 0.1466, 0.9728, 0.0257], ["O", 0.8087, 0.1799, 0.3426], ["B", 0.7066, 0.3446, 0.9767], ["O", 0.6035, 0.2582, 0.7645], ["O", 0.2155, 0.0429, 0.9891], ["B", 0.3004, 0.0611, 0.7241], ["B", 0.7623, 0.1369, 0.255], ["O", 0.8469, 0.5694, 0.3991], ["O", 0.1564, 0.8668, 0.9928], ["O", 0.6357, 0.9524, 0.1226], ["O", 0.4062, 0.494, 0.6381], ["B", 0.5455, 0.8496, 0.5326], ["O", 0.057, 0.7764, 0.6335], ["B", 0.4034, 0.5183, 0.5317], ["O", 0.4531, 0.607, 0.5017], ["O", 0.0506, 0.3704, 0.9854], ["O", 0.7183, 0.851, 0.9773], ["B", 0.9032, 0.8815, 0.1817], ["O", 0.4672, 0.375, 0.3567], ["B", 0.9006, 0.5825, 0.3102], ["O", 0.7915, 0.2863, 0.7516], ["O", 0.2643, 0.711, 0.0378], ["B", 0.3208, 0.9767, 0.3552], ["O", 0.4767, 0.195, 0.3134], ["O", 0.0967, 0.0788, 0.2586], ["B", 0.481, 0.0923, 0.3398], ["B", 0.2688, 0.8275, 0.2279], ["O", 0.8466, 0.6106, 0.2218], ["O", 0.1246, 0.3715, 0.8157], ["O", 0.7025, 0.1019, 0.8171], ["O", 0.3518, 0.1561, 0.7235], ["O", 0.3427, 0.4622, 0.464], ["B", 0.6095, 0.8959, 0.0284], ["B", 0.748, 0.0149, 0.8609], ["O", 0.6538, 0.7575, 0.827], ["O", 0.9731, 0.7097, 0.8866], ["B", 0.8841, 0.3371, 0.757], ["B", 0.9736, 0.6498, 0.981], ["O", 0.9803, 0.2221, 0.2671], ["O", 0.6198, 0.8734, 0.4535], ["O", 0.2731, 0.0159, 0.8166], ["B", 0.7737, 0.3003, 0.1582], ["P", 0.8868, 0.2762, 0.3286], ["O", 0.2514, 0.3811, 0.6816], ["B", 0.3542, 0.7144, 0.1018], ["B", 0.0436, 0.0098, 0.1967], ["B", 0.9851, 0.4627, 0.6277], ["O", 0.9588, 0.5209, 0.5422], ["O", 0.4027, 0.025, 0.3073], ["O", 0.7395, 0.1984, 0.169], ["O", 0.7516, 0.3598, 0.0735], ["P", 0.6263, 0.1879, 0.8548], ["O", 0.1704, 0.8116, 0.179], ["O", 0.8205, 0.9286, 0.1175], ["O", 0.4386, 0.6625, 0.0663], ["B", 0.7272, 0.9743, 0.1642], ["B", 0.676, 0.4735, 0.8169], ["O", 0.9113, 0.3324, 0.4245], ["B", 0.0298, 0.4672, 0.026], ["B", 0.0783, 0.1794, 0.2886], ["O", 0.6047, 0.4366, 0.5145], ["O", 0.9644, 0.9497, 0.2362], ["O", 0.4079, 0.3946, 0.8098], ["B", 0.0172, 0.8184, 0.7094], ["O", 0.9095, 0.8656, 0.9666], ["B", 0.1513, 0.4043, 0.7179], ["O", 0.0304, 0.4798, 0.1347], ["O", 0.0669, 0.6995, 0.054], ["O", 0.5659, 0.051, 0.3918], ["O", 0.106, 0.4072, 0.2948], ["O", 0.3651, 0.1468, 0.5371], ["O", 0.5188, 0.7604, 0.578], ["O", 0.7996, 0.0186, 0.9532], ["O", 0.6821, 0.286, 0.5972], ["B", 0.039, 0.3548, 0.8783], ["B", 0.9498, 0.8122, 0.8831], ["B", 0.5649, 0.9682, 0.4561], ["O", 0.1586, 0.2341, 0.3314], ["B", 0.31, 0.0525, 0.5391], ["O", 0.3538, 0.7742, 0.1912], ["O", 0.7749, 0.5019, 0.5523], ["O", 0.9085, 0.7789, 0.1907], ["O", 0.8826, 0.6596, 0.046], ["O", 0.6712, 0.5803, 0.8139], ["O", 0.0094, 0.5713, 0.3052], ["O", 0.7449, 0.0324, 0.2514], ["O", 0.0908, 0.4552, 0.648], ["B", 0.8183, 0.9167, 0.9963], ["B", 0.5148, 0.2798, 0.3695], ["O", 0.5214, 0.1365, 0.8912], ["O", 0.2871, 0.3629, 0.3188], ["B", 0.3787, 0.2008, 0.6293], ["B", 0.4973, 0.0386, 0.9342], ["B", 0.6945, 0.3184, 0.7027], ["B", 0.7011, 0.8413, 0.8657]]}, "structure_after_r2scan": {"lattice_angstrom": [[12.854, -1.087, -0.268], [-1.087, 13.018, -0.406], [-0.268, -0.406, 12.862]], "sites_fractional": [["O", 0.6683, 0.2132, 0.9193], ["O", 0.6985, 0.635, 0.5759], ["O", 0.53, 0.9627, 0.9433], ["O", 0.534, 0.616, 0.9463], ["B", 0.4917, 0.6861, 0.0042], ["O", 0.3663, 0.9473, 0.5376], ["O", 0.4073, 0.3186, 0.6064], ["O", 0.6722, 0.4104, 0.7248], ["O", 0.3673, 0.0174, 0.9538], ["B", 0.6181, 0.6871, 0.5555], ["O", 0.0208, 0.593, 0.9681], ["P", 0.2062, 0.7726, 0.1236], ["P", 0.0942, 0.5235, 0.2272], ["B", 0.8921, 0.5388, 0.4985], ["B", 0.5916, 0.6226, 0.8584], ["B", 0.6168, 0.3535, 0.5097], ["O", 0.9464, 0.3489, 0.8162], ["O", 0.0937, 0.9482, 0.1303], ["B", 0.7091, 0.534, 0.552], ["B", 0.8979, 0.7279, 0.1717], ["O", 0.6503, 0.8874, 0.7779], ["O", 0.9064, 0.8326, 0.8199], ["O", 0.6762, 0.3992, 0.9113], ["O", 0.6605, 0.9835, 0.5514], ["B", 0.1662, 0.3661, 0.3233], ["B", 0.353, 0.4085, 0.3943], ["O", 0.329, 0.8195, 0.3994], ["O", 0.5583, 0.304, 0.4244], ["O", 0.321, 0.0217, 0.6945], ["O", 0.9272, 0.3808, 0.6361], ["O", 0.1985, 0.588, 0.2282], ["B", 0.2724, 0.0469, 0.9309], ["O", 0.4831, 0.784, 0.9709], ["O", 0.838, 0.3229, 0.2138], ["P", 0.392, 0.4142, 0.6875], ["B", 0.1722, 0.9527, 0.0647], ["O", 0.7889, 0.1663, 0.3149], ["B", 0.6983, 0.3169, 0.9581], ["O", 0.5967, 0.2253, 0.7319], ["O", 0.1944, 0.0299, 0.9997], ["B", 0.2971, 0.1053, 0.7522], ["B", 0.7363, 0.1172, 0.2258], ["O", 0.8787, 0.5907, 0.4106], ["O", 0.2287, 0.8709, 0.0599], ["O", 0.576, 0.9029, 0.1042], ["O", 0.4404, 0.5122, 0.6313], ["B", 0.623, 0.8772, 0.5215], ["O", 0.9613, 0.7335, 0.6611], ["B", 0.4623, 0.5436, 0.5319], ["O", 0.5184, 0.641, 0.5263], ["O", 0.0596, 0.4226, 0.9565], ["O", 0.7055, 0.8082, 0.928], ["B", 0.8746, 0.9078, 0.1134], ["O", 0.3841, 0.3195, 0.3567], ["B", 0.9327, 0.6131, 0.3246], ["O", 0.7873, 0.286, 0.722], ["O", 0.2913, 0.7105, 0.0853], ["B", 0.3672, 0.9199, 0.4328], ["O", 0.448, 0.1657, 0.329], ["O", 0.0946, 0.1062, 0.2237], ["B", 0.4701, 0.0803, 0.374], ["B", 0.318, 0.7834, 0.2987], ["O", 0.9016, 0.6854, 0.2656], ["O", 0.1346, 0.4002, 0.796], ["O", 0.6699, 0.069, 0.784], ["O", 0.3152, 0.2021, 0.7156], ["O", 0.4194, 0.4884, 0.4453], ["B", 0.527, 0.8808, 0.007], ["B", 0.6962, 0.9803, 0.826], ["O", 0.5954, 0.7072, 0.7974], ["O", 0.0086, 0.7695, 0.9513], ["B", 0.8873, 0.3382, 0.7226], ["B", 0.0013, 0.6859, 0.0224], ["O", 0.9656, 0.2091, 0.254], ["O", 0.5582, 0.8892, 0.4332], ["O", 0.251, 0.0942, 0.8445], ["B", 0.7706, 0.2738, 0.1327], ["P", 0.8797, 0.2639, 0.3069], ["O", 0.2716, 0.4112, 0.6779], ["B", 0.3789, 0.6978, 0.1484], ["B", 0.0373, 0.0222, 0.1681], ["B", 0.0065, 0.446, 0.5962], ["O", 0.9884, 0.5178, 0.529], ["O", 0.3954, 0.9917, 0.3618], ["O", 0.7254, 0.1711, 0.1384], ["O", 0.7509, 0.3319, 0.0536], ["P", 0.6115, 0.1575, 0.8176], ["O", 0.2326, 0.8085, 0.24], ["O", 0.7594, 0.924, 0.0834], ["O", 0.4562, 0.6598, 0.0996], ["B", 0.6744, 0.9484, 0.1376], ["B", 0.6618, 0.4492, 0.8215], ["O", 0.9096, 0.327, 0.4031], ["B", 0.0379, 0.5066, 0.0131], ["B", 0.0677, 0.1938, 0.2698], ["O", 0.6234, 0.4607, 0.5207], ["O", 0.9321, 0.0054, 0.1505], ["O", 0.4396, 0.4117, 0.7914], ["B", 0.9355, 0.7797, 0.7382], ["O", 0.8833, 0.8839, 0.9922], ["B", 0.1681, 0.4164, 0.6988], ["O", 0.032, 0.4994, 0.1208], ["O", 0.0953, 0.7197, 0.1074], ["O", 0.5645, 0.0796, 0.4281], ["O", 0.0977, 0.4103, 0.2624], ["O", 0.388, 0.1345, 0.5643], ["O", 0.6458, 0.7939, 0.5645], ["O", 0.7635, 0.9897, 0.9106], ["O", 0.6646, 0.297, 0.5744], ["B", 0.0454, 0.3924, 0.8522], ["B", 0.9364, 0.8247, 0.9244], ["B", 0.5945, 0.995, 0.4662], ["O", 0.1434, 0.2605, 0.3268], ["B", 0.3593, 0.0345, 0.5967], ["O", 0.388, 0.7311, 0.251], ["O", 0.8069, 0.5089, 0.5546], ["O", 0.8776, 0.8275, 0.1767], ["O", 0.91, 0.6741, 0.0808], ["O", 0.6488, 0.5507, 0.8305], ["O", 0.017, 0.563, 0.3035], ["O", 0.6931, 0.0149, 0.2242], ["O", 0.111, 0.4415, 0.6174], ["B", 0.77, 0.901, 0.9663], ["B", 0.4664, 0.2668, 0.3725], ["O", 0.499, 0.108, 0.8524], ["O", 0.2517, 0.4237, 0.374], ["B", 0.3716, 0.2179, 0.6286], ["B", 0.4645, 0.0281, 0.9161], ["B", 0.6918, 0.3135, 0.6817], ["B", 0.6509, 0.8001, 0.8326]]}, "run_times": ["r²SCAN and HSE06 on the channel's crystal in our DFT code (8 atoms): 55 s on 16 vCPUs (Intel Xeon).", "melt, quench and vibrations of the glass with PET-MAD, 6 runs (130 atoms): 2,866 to 3,003 s each on 4 vCPUs (AMD EPYC).", "r²SCAN relaxation of the glass in our DFT code, with no result: 2,467 s on 16 vCPUs (Intel Xeon).", "r²SCAN relaxation of the glass in our DFT code, 5 runs (130 atoms): 525 to 730 s each on 16 vCPUs (AMD EPYC, Intel Xeon).", "levels of the glass in our DFT code, once with HSE06 and twice with dielectric-dependent PBE0, 5 runs (130 atoms): 299 to 601 s each on 16 vCPUs (AMD EPYC, Intel Xeon).", "melt and quench of the insulator on the channel with PET-MAD, 10 runs (265 atoms): 788 to 1,623 s each on 16 vCPUs (AMD EPYC, Intel Xeon).", "r²SCAN relaxation of the stack in our DFT code, 10 runs (265 atoms): 367 to 984 s each on 16 vCPUs (AMD EPYC, Intel Xeon)."]}